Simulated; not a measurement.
{"formula": "La2AcPuO8", "space_group": "P2/m", "property": "refractive index and optical absorption", "method": {"name": "r²SCAN by independent particles, moved to HSE06's gap, without excitons, local fields, phonons or spin–orbit coupling", "program": "dft", "known_error": "We have no test on magnets, and in our tests on 54 other crystals with direct gaps over 1.2 eV, it missed the refractive index measured below the gap by 3% on average."}, "notes": ["In a magnet one shift for all transitions is crude, and those within an ion's own shell, which colour many such crystals, are missing. With Pu, spin–orbit coupling could lower the edge by anything from almost nothing to about 1.2 eV, and no value from this spectrum is corrected for that. If p, d or f levels of Pu form a band edge, spin–orbit coupling mixes them, which can brighten a weak or forbidden transition, though not one that parity forbids, and can shrink the spread between polarisations. r²SCAN misplaces the f levels of La and Pu, so the transitions from or to them are unreliable.", "Spin–orbit coupling, which is left out, splits a partly filled f shell, and may change the gap and this spectrum markedly.", "The onsets share the error of HSE06's gap. We have no test on such magnets, and in our tests on four magnetic dioxides of actinides HSE06 missed the measured gap by 0.3 eV on average.", "The remaining notes are on the crystal's structure and ground state.", "A partly filled 5f shell has several states in r²SCAN, and a calculation can end in one that is up to 0.1 eV per atom above the lowest, with another gap and another ranking of the magnetic orders.", "r²SCAN puts the filled 5f levels of plutonium too high and the empty ones too low, so the real gap may be much wider than r²SCAN's, as it was by 1.5 to 2 eV in our tests of three dioxides.", "With spin–orbit coupling a gap in r²SCAN is usually too narrow, so it needn't be nearer the real one than the gap without.", "r²SCAN can choose the wrong magnetic order, or give one to a crystal that really has none."], "caution": "Some of these results are doubtful; see the notes after them.", "structure": {"cell": {"a": 4.206, "b": 7.732, "c": 5.65, "beta": 96.49}, "sites": [["La", "2i", 0, 0.248, 0], ["Ac", "1g", 0.5, 0, 0.5], ["Pu", "1h", 0.5, 0.5, 0.5], ["O", "2m", 0.011, 0, 0.762], ["O", "2n", 0.0968, 0.5, 0.2969], ["O", "4o", 0.4441, 0.2931, 0.7294]], "relaxed_in": "r²SCAN", "starting_structure": "a calculated one from the Alexandria database"}, "values": {"refractive_index_at_long_wavelengths": 2.32, "electronic_permittivity": 5.38, "refractive_index_at_589_nm": 2.54, "refractive_index_at_589_nm_by_polarisation": {"at 31° from a": 2.37, "at 38° from c": 2.59, "along b": 2.65}, "birefringence_at_long_wavelengths": 0.232, "birefringence_at_589_nm": 0.278, "abbe_number": null, "onset_of_direct_absorption_at_1_per_μm_eV": 2.41, "onset_above_band_gap_eV": 0.32, "onset_of_direct_absorption_at_10_per_μm_eV": 2.78, "direct_absorption_at_589_nm_per_μm": 0.043, "efficiency_of_an_ideal_solar_cell_0.5_μm_thick_by_direct_absorption_percent": 14.1}, "ground_state": {"method": "r²SCAN", "program": "dft", "energy_above_hull_meV_per_atom": 43, "magnetic_order": "ferromagnetic", "kind_of_order_is_decided_in_this_method": false}, "notes_on_the_results": {"notes": ["Every transition is moved up by 1.01 eV, which makes the least direct gap 2.10 eV, as in HSE06. That is also its band gap, to within 0.02 eV.", "The transition across r²SCAN's least direct gap, at Γ, is forbidden or nearly so: its Kane energy 2|p|²/m is under 0.01 eV. No transition at that point up to 3.0 eV higher has a mean Kane energy of 1 eV.", "Direct absorption that is under 1 per μm, but can still matter in a thick piece, begins at the least direct gap of 2.10 eV.", "Some polarisation reaches 1 per μm at 2.38 eV, and at 2.50 eV all of them do, a spread of 0.12 eV. The first polarisation lies at 29° from c and the last at 33° from a, 88° apart.", "Up to 9 eV, the mean ε₂, smoothed by 0.1 eV, has 5 peaks, of which the lowest in energy and the most prominent are 4.0 at 3.6 eV, 4.3 at 6.1 eV, 4.1 at 7.1 eV and 4.5 at 8.2 eV.", "Light of 589 nm lies above the direct gap, so the index there is the real part of a complex one, which we haven't tested and which can change fast with the wavelength. The mean index rises by 0.2304 from 656 to 486 nm, for an Abbe number of 6.7, which doesn't count, since the crystal absorbs at or near those wavelengths.", "Sunlight (AM1.5G) offers 12.8 mA/cm² above the band gap of 2.09 eV, of which a film 500 nm thick on a mirror, with no reflection at its front, absorbs 8.6. With only the radiative loss of a perfect absorber with that gap, a film's efficiency would be 14.1%.", "The remaining notes are on the crystal's structure and ground state.", "The ground state's moments on plutonium are the spins alone, without the orbital moments that spin–orbit coupling brings. The real moments on plutonium, and their order, may be quite different, or they may vanish.", "The magnetic order is undecided, since the lowest states are too close to rank with confidence.", "The gap depends on the order: in r²SCAN and on the same k-points, another state, with opposed spins and no net moment, has a gap that is 0.12 eV wider."]}, "run_times": {"this_property": ["HSE06 single point with band energies (12 atoms, 40 k-points, bands at 7 k-points, spin-polarised): 8.0 min on 16 vCPUs (Intel Xeon).", "PBEsol+U single point, 2 runs (12 atoms, 20 k-points, spin-polarised): 25 to 27 s each on 4 vCPUs (Intel Xeon).", "PBEsol+U search for the lowest filling of the orbitals (12 atoms, 20 k-points, spin-polarised, light settings): 66 s on 4 vCPUs (Intel Xeon).", "HSE06 single point (12 atoms, 40 k-points, spin-polarised): 3.5 min on 16 vCPUs (Intel Xeon).", "r²SCAN single point with independent-particle optics, 2 runs (12 atoms, 216 k-points, spin-polarised): 64 s (1 k-point for the optics, 65 empty bands) and 9.3 min (87 empty bands, k·p interpolation between the k-points) on 16 vCPUs (Intel Xeon).", "Together these used 6.0 vCPU-hours."]}}